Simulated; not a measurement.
{"property": "adsorption energy", "adsorbate": "SiMe4", "adsorbate_name": "tetramethylsilane", "adsorbate_formula": "C4H12Si", "surface": "bare Pt(111)", "series": ["Adsorption of trimethylsilyl compounds, Me3SiX, on bare Pt(111), changing the group X", "Adsorption of the methylchlorosilanes on bare Pt(111), changing the number of Cl", "Adsorption of the methylsilanes on bare Pt(111), changing the number of methyl groups", "Adsorption of the compounds SiX4 on bare Pt(111), changing the ligands", "Adsorption of SiMe4 on the close-packed faces of bare metals, changing the metal"], "definition": "The energy of the slab with one adsorbate, less those of the relaxed clean slab and the free adsorbate, so that a negative one means binding. It has no zero-point, thermal or spin–orbit term.", "method": "Plane-wave PAW DFT, with a dipole correction and Gaussian smearing of 0.2 eV, extrapolated to none. r²SCAN+rVV10 relaxed the slabs at a cutoff of 570 eV with a Γ-centred 3×3 mesh. rev-vdW-DF2 and vdW-DF2 each relaxed the lowest structure and its references again, with no search of its own (so a looser form may be lower in it) and with the slab scaled to its own lattice, at 510 eV (570 for vdW-DF2). The free adsorbate is in a box, at Γ with 0.01 eV of smearing, relaxed from a conformer that the learned potential OrbMol chose. The DFT code's cutoffs are the middle of a smooth edge, and its single points have its search for lower electronic states. The slab's runs have no spin.", "slab": "The slab was cut from the bulk crystal, with 4 atomic layers. The lowest 2 are held at the bulk's places. Its cell has 64 Pt, and one adsorbate on one side, which is 0.94 per nm².", "search": "The learned potential PET-MAD with D3 and another learned potential proposed poses from 240 starts and 48 further moves. DFT took a few steps in 10 trials, and went on to relax 4. The search was for the whole molecule, and didn't look for its reactions, whose products may lie much lower. Starts were put in contact, so a barrier may lie between the gas and a structure here.", "known_errors": "Against 16 measured energies of NH₃ and small organic molecules on Cu, Ag, Au and Pt, r²SCAN+rVV10 failed our check. It missed them by 0.22 eV on average (31% of their mean), always binding too strongly, and changes between like cases by 0.22 eV (42%). The other methods' errors in the energies were 11% in rev-vdW-DF2, 34% in vdW-DF2 and 55% in RPBE (4 cases). None of those adsorbates had Si. Against the RPA on its own structures, on Cu, Ru, Mo and TiN, r²SCAN+rVV10 bound molecules more strongly by 0.42 eV on average (44%, in 38 cases), and atoms and radicals by 0.45 eV (12%, in 17). rev-vdW-DF2 did so by 21% and 13%. In 70 random cases, two searches that were at least as thorough as this one differed by over 0.05 eV in five (by up to 1.2 eV, or about 50%), and in a sixth only one of them found a minimum with the molecule whole. So a lower structure is missed in a few per cent or more. In 25 cases, 1.3 to 2 times the area moved the energy by 0.02 eV on average (1%), and 0.19 at most. On ten metallic faces two more held layers moved CO's and O's energies by 0.06 eV on average (2%), and by 0.13 at most.", "notes": ["The energies here count from the unsheared slab, with the crystal's own stacking."], "adsorption_energy_eV": {"r²SCAN+rVV10": -0.67, "rev-vdW-DF2": -0.53, "vdW-DF2": -0.46}, "agreement": "The 3 functionals agree on the sign. They span 0.21 eV, or 31% of r²SCAN+rVV10's value.", "log10_of_the_desorption_rate_per_s": {"about": "Only an estimate, which takes the binding energy for the barrier. Its prefactor of 1e16 per second is assumed, and could be off by two or three powers of ten. Each 0.1 eV of error in the energy is about another, and r²SCAN+rVV10 mostly binds too strongly, so the true rate is probably higher, and may lie outside the range. A reaction may come first.", "150 °C": {"r²SCAN+rVV10": 8, "range_over_the_functionals": [8, 11]}, "300 °C": {"r²SCAN+rVV10": 10, "range_over_the_functionals": [10, 12]}}, "in_r²SCAN+rVV10": {"geometry": {"about": "A bond here is a distance within 0.4 Å of the sum of two covalent radii, or 0.3 Å with H, and a partial one within about 0.7 Å.", "binding": "Its H is near enough to the surface's Pt for a long or partial bond.", "bonds_to_the_surface": {"adsorbate H (which had bonds to 1 C) to surface Pt": {"ang": [2.27], "bond_index_ICOBI": [0.04]}}, "height_of_its_lowest_C_over_the_outermost_Pt_ang": 3.38, "its_most_changed_bonds_free_and_adsorbed_ang": {"C–H": [[1.092, 1.11], [1.092, 1.109], [1.092, 1.109], [1.092, 1.093]]}, "largest_move_in_the_slab_but_for_H_ang": {"Pt": 0.01}, "shortest_distance_to_its_periodic_images_ang": 6.19}, "parts_of_the_energy_eV": {"straining_the_slab": 0.0, "straining_the_adsorbate": 0.03, "between_its_periodic_images_without_the_slab": 0.0, "joining_the_two_in_those_shapes": -0.7}, "rVV10's_term_within_the_whole_eV": -0.45, "bader_charges_e": {"net_on_the_adsorbate's_atoms": 0.05, "at_its_closest_bonds_before_and_after": {"adsorbate H (which had bonds to 1 C)": [0.0, 0.0], "surface Pt": [-0.05, -0.05]}}, "dipole_of_the_free_adsorbate_debye": 0.0, "work_function_clean_and_covered_eV": [5.82, 5.27], "d_band_centre_of_the_clean_site_from_the_fermi_level_eV": {"Pt": -2.36}, "structure": {"about": "In Å, from the slab's nearest atom, with z along the outward normal.", "cell_ang": [[11.102, 0.0, 0.0], [-5.551, 9.615, 0.0], [0.0, 0.0, 28.0]], "adsorbate": ["Si -1.40 0.80 4.03", "C -2.92 -0.08 3.38", "H -3.85 0.40 3.68", "H -2.96 -1.13 3.68", "H -2.90 -0.07 2.27", "C -1.39 0.80 5.90", "H -1.39 -0.22 6.29", "H -0.51 1.31 6.29", "H -2.27 1.31 6.29", "C 0.13 -0.08 3.38", "H 0.17 -1.13 3.67", "H 1.06 0.41 3.67", "H 0.10 -0.06 2.27", "C -1.40 2.56 3.38", "H -2.29 3.12 3.68", "H -1.40 2.53 2.27", "H -0.51 3.12 3.68"], "nearest_atoms_of_the_slab": ["Pt 0.00 0.00 0.00", "Pt -1.40 2.42 0.00", "Pt -2.79 0.00 0.00", "Pt 1.38 -2.40 0.00", "Pt -4.17 -2.40 0.00", "Pt -5.56 0.00 0.00", "Pt 2.77 0.00 0.00", "Pt -2.78 4.82 0.00", "Pt -0.01 4.82 0.00", "Pt -1.40 -2.41 -0.01", "Pt -4.18 2.41 -0.01", "Pt 1.39 2.41 -0.01"]}}, "as_the_other_functionals_relaxed_it": {"rev-vdW-DF2": {"lattice_longer_by_percent": 0.7, "distance_from_its_H_to_Pt_ang": 2.34}, "vdW-DF2": {"lattice_longer_by_percent": 4.9, "binding": "No atom of it is within bonding distance of the surface, and it has no ordinary hydrogen bond.", "distance_from_its_H_to_Pt_ang": 2.61}}, "orbital_levels_from_the_vacuum_eV": {"about": "An empty level within 1.2 eV of the vacuum is left out.", "r²SCAN+rVV10": {"free_adsorbate": {"highest_filled": -7.26}}}, "runs_below": "They are those on the slab with its adsorbate, and any that ran out of memory. The references' had like inputs, and are left out with their warnings. The first steps were stopped after six on purpose, which the DFT code can call a failure.", "run_times": ["relaxations with a learned potential, and not DFT (81 atoms): 35 s on one shared H100.", "search for poses with the learned potential PET-MAD-S 1.6.0 and D3 (81 atoms): 661 s on 16 vCPUs (Intel Xeon).", "r²SCAN+rVV10 first steps from several poses in the DFT code, 3 runs (81 atoms): 1,081 to 3,648 s each on 8 vCPUs (AMD EPYC, Intel Xeon).", "r²SCAN+rVV10 relaxation, 3 runs (81 atoms): 620 to 2,001 s each on 8 vCPUs (Intel Xeon).", "r²SCAN+rVV10 single point (81 atoms): 1,547 s on 8 vCPUs (Intel Xeon).", "rev-vdW-DF2 relaxation (81 atoms): 441 s on 8 vCPUs (Intel Xeon).", "rev-vdW-DF2 single point (81 atoms): 184 s on 8 vCPUs (Intel Xeon).", "vdW-DF2 relaxation (81 atoms): 300 s on 8 vCPUs (AMD EPYC).", "vdW-DF2 single point (81 atoms): 85 s on 16 vCPUs (AMD EPYC)."]}